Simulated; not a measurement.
{"formula": "C13H19ClO4", "space_group": "P2_1", "property": "spin–orbit splittings at the band edges", "method": {"name": "r²SCAN with spin–orbit coupling", "program": "dft", "known_error": "In our tests on 11 semiconductors with no atom heavier than tellurium, r²SCAN's split-off energies were typically 5% under the measured ones (in Carrier and Wei, arXiv:cond-mat/0403409), while its gaps are usually too narrow, and its spin splittings have had only one test against measurement (Sakano et al., arXiv:1205.3005)."}, "notes": ["The bands, and so the gap, were made self-consistent with spin–orbit coupling, with no atom moved.", "Coordinates of k are in the reciprocal axes of the conventional cell.", "The remaining notes are on the crystal's structure and ground state.", "In a crystal of molecules, the gap in r²SCAN+rVV10 was typically 35 to 45% narrower than by G₀W₀ in our tests."], "values": {"r²SCAN_gap_without_the_coupling_eV": 4.63, "r²SCAN_gap_with_the_coupling_eV": 4.63, "valence_top_at": "near k = (0.42, 0, 0.17)", "conduction_bottom_at": "zone-boundary point k = (0.5, 0, 0)", "valence_spin_splitting_meV": 2, "conduction_spin_splitting_meV": 0, "conduction_spin_splitting_coefficient_α_eV_Å": "under 0.05"}, "structure": {"cell": {"a": 5.385, "b": 9.364, "c": 12.711, "beta": 90.83}, "sites": [["C", "2a", 0.0105, 0, 0.2386], ["C", "2a", 0.0292, 0.4098, 0.8565], ["C", "2a", 0.0371, 0.9109, 0.3386], ["C", "2a", 0.1617, 0.2899, 0.8524], ["C", "2a", 0.1826, 0.3851, 0.4209], ["C", "2a", 0.1701, 0.2994, 0.6521], ["C", "2a", 0.2195, 0.2022, 0.9481], ["C", "2a", 0.229, 0.4642, 0.5234], ["C", "2a", 0.2591, 0.8549, 0.8181], ["C", "2a", 0.2789, 0.2367, 0.7536], ["C", "2a", 0.334, 0.0083, 0.8375], ["C", "2a", 0.3772, 0.5993, 0.5095], ["C", "2a", 0.3876, 0.5239, 0.1435], ["H", "2a", 0.0469, 0.9467, 0.0695], ["H", "2a", 0.0986, 0.2806, 0.4341], ["H", "2a", 0.0578, 0.448, 0.3709], ["H", "2a", 0.0917, 0.2257, 1.0116], ["H", "2a", 0.1037, 0.2097, 0.6037], ["H", "2a", 0.0579, 0.8474, 0.8098], ["H", "2a", 0.1379, 0.5782, 0.7517], ["H", "2a", 0.2216, 0.8624, 0.3408], ["H", "2a", 0.358, 0.3697, 0.3805], ["H", "2a", 0.2883, 0.4838, 0.2115], ["H", "2a", 0.2906, 0.6677, 0.4501], ["H", "2a", 0.3215, 0.7879, 0.8835], ["H", "2a", 0.3316, 0.462, 0.0744], ["H", "2a", 0.3282, 0.6338, 0.1305], ["H", "2a", 0.344, 0.8168, 0.746], ["H", "2a", 0.4083, 0.2259, 0.9773], ["H", "2a", 0.3904, 0.6572, 0.5837], ["H", "2a", 0.4774, 0.2649, 0.7557], ["H", "2a", 0.4356, 0.0726, 0.5157], ["O", "2a", -0.0085, 0.4959, 0.5702], ["O", "2a", 0.1961, 0.0536, 0.9263], ["O", "2a", 0.2529, 0.0847, 0.7462], ["O", "2a", 0.3559, 0.3773, 0.5986], ["Cl", "2a", 0.2884, 0.1074, 0.2222]], "relaxed_in": "r²SCAN+rVV10", "starting_structure": "a measured one from the Crystallography Open Database"}, "ground_state": {"method": "r²SCAN+rVV10", "program": "dft", "energy_above_hull_meV_per_atom": 201, "magnetic_order": "none"}, "notes_on_the_results": {"notes": ["Without the coupling, neither edge is a threefold level that lies clear of the other bands, so no split-off energy is given.", "Spins at the valence edge: the band's two branches lie 2.4 meV apart. The edge lies 0.127 Å⁻¹ from the zone-boundary point k = (0.5, 0, 0), where time reversal makes them meet, and 9.3 meV higher than the band there. That is more than the splitting, so the edge has been moved by something else, and no linear coefficient describes it.", "Spins at the conduction edge: the band's two branches lie within 1 meV of each other. Near the zone-boundary point k = (0.5, 0, 0) they have no splitting that is linear in k, or one with a coefficient under 0.05 eV Å.", "The remaining notes are on the crystal's structure and ground state.", "Its volume ends 7% smaller than in the measured structure from which it began. The calculation leaves out thermal and zero-point expansion."]}, "run_times": {"this_property": ["r²SCAN single point, 2 runs (74 atoms): 7 s (16 k-points) and 24 s (60 k-points) on 16 vCPUs (AMD EPYC).", "r²SCAN single point with band energies, 3 runs (74 atoms, 16 k-points): from 21 s (bands at 27 k-points) to 37 s (bands at 54 k-points) on 16 vCPUs (AMD EPYC), summing to 83 s.", "r²SCAN+SOC single point with band energies (74 atoms, 16 k-points, with a search for the band edges over many further k-points): 2.1 min on 16 vCPUs (AMD EPYC).", "Together these used 64 vCPU-minutes."]}}